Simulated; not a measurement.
{"formula": "Sr6In2O", "space_group": "Fm-3m", "property": "magnetic ground state among collinear orders", "method": {"name": "r²SCAN", "program": "dft", "known_error": "On metals with no moment on V to Ni or in an f shell in our tests, it told rightly whether a magnet has a net moment or is an antiferromagnet in 4 of 7, gave moments to 7 of 18 that have no magnetic order, and made weak magnets' moments several times too large. Its competing phases and elements may have used one too. Put on one zero, their energies agreed within 0.13 meV per atom in nine of ten, but about one magnetic run in fifty ended in another state."}, "notes": ["The moments are spins alone, and a site's is that within a sphere whose radius is about 0.4 of its atom's shortest bond.", "No start had opposed spins.", "r²SCAN can give a metal moments that are too large, or that the real one lacks, and can choose the wrong order."], "caution": "Some of these results are doubtful; see the notes after them.", "values": {"magnetic_order": "ferromagnetic", "kind_of_order_is_decided_in_this_method": false, "net_moment_μB_per_formula_unit": 1.34, "magnetisation_T": 0.052, "site_moments_μB": {"In": 0.09}, "spin_polarisation_at_fermi_level_percent": -28, "list_of_orders": [{"order": "parallel spins", "energy_meV_per_magnetic_atom": 0}, {"order": "no moments", "energy_meV_per_magnetic_atom": 89}]}, "structure": {"cell": {"a": 10.653}, "sites": [["Sr", "24e", 0.2403, 0, 0], ["In", "8c", 0.25, 0.25, 0.25], ["O", "4a", 0, 0, 0]], "relaxed_in": "r²SCAN", "starting_structure": "a calculated one from the Alexandria database"}, "ground_state": {"method": "r²SCAN", "program": "dft", "energy_above_hull_meV_per_atom": 53}, "notes_on_the_results": {"notes": ["By their coarse meshes of k-points, the list's energies can be several meV off.", "The polarisation is averaged over about 0.1 eV, and is negative since it favours the minority spin.", "This is the lowest state found from two collinear starts. The list's distances and energies, per In, are from rougher runs with fewer k-points, on the structure relaxed from parallel spins. With the two compared states relaxed and with the full k-points, the best other state lies 79 meV per In higher. Most of the moment lies outside the spheres of the atoms that count as magnetic, so these energies aren't couplings between those atoms' spins."]}}